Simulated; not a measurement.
{"formula": "Mo0.119Cr0.881Si2", "space_group": "P6_222", "property": "random alloy", "of": {"alloy": "Mo1-xCrxSi2", "x": 0.881}, "method": {"name": "r²SCAN on a special quasirandom cell of 126 atoms, at 0 K and without the entropy of mixing; the gap is HSE06's without spin–orbit coupling, self-consistent on one k-point, plus what a dense mesh adds in the end members, and with degenerate band edges averaged", "program": "The DFT code, and icet 4.0 for the arrangement", "known_error": "In our tests on eight compounds of Cr, Fe, Co or Ni without moments, HSE06's gap was always wider than the measured one, by 0.5 to 2.3 eV, about as much as it lay above plain r²SCAN's; in 15 alloys, mostly of tetrahedral semiconductors, its bowing was 0.2 eV off on average."}, "notes": ["In our tests two codes' mixing energies differed by up to 1.3 meV per atom, which here would be 0.04 eV in the interaction parameter.", "The distances are means over each shared site's 10 nearest atoms.", "r²SCAN puts the magnetic metals Cr, Fe and Co too low in energy beside many of their compounds, so one that has been made can seem unstable, most of all where that element is among its competing phases. In our tests, the formation energies of CoSb, Co₂P, Zr₂Co, HfCo₂, FeGe, FeSi and Cr₃Si lay about 0.1 to 0.2 eV per atom above measured ones, but those of Pt's alloys with Cr or Fe (CrPt₃, FePt, FePt₃ and Fe₃Pt) lay about as far below."], "values": {"band_gap_eV": 1.27, "band_gap_with_spin_orbit_eV": null, "gap_type": "indirect", "valence_top_at": "L", "conduction_bottom_at": "M", "least_direct_gap_eV": 1.53, "gaps_to_the_conduction_edge_at_other_points_eV": {"K": 1.54}, "bowing_at_this_x_eV": 0.09, "end_members_gaps_in_this_structure_eV": {"MoSi2": 0.54, "CrSi2": 1.38}, "mixing_energy_meV_per_atom": 10.5, "interaction_parameter_eV_per_shared_site": 0.302, "formation_energy_eV_per_atom": -0.259, "density_g_per_cm3": 5.32, "volume_Å3_per_atom": 11.81, "volume_above_vegards_law_percent": 0.3, "mean_nearest_neighbour_distances_Å": {"Mo–Si": 2.55, "Cr–Si": 2.5}}, "structure": {"cell": {"a": 4.396, "c": 6.348}, "sites": [[{"Mo": 0.119, "Cr": 0.881}, "3c", 0.5, 0, 0], ["Si", "6i", 0.1658, 0.3316, 0]], "relaxed_in": "r²SCAN", "starting_structure": "one between the relaxed MoSi2 and CrSi2, both begun in the structure of MoSi2, which is a calculated one from the Materials Project"}, "ground_state": {"method": "r²SCAN", "program": "dft", "energy_above_hull_meV_per_atom": 33}, "notes_on_the_results": {"notes": ["The gap with spin–orbit coupling has no value, since an end member's gap in r²SCAN is too narrow for the coupling's change to be told. Taken as it stands, the coupling's change of 0.00 eV would give 1.27 eV.", "Among measured and predicted phases the hull is of CrSi2 (I4/mmm) and MoSi2 (I4/mmm), and lies 22 meV per atom below the end members in this structure, from which the mixing energy is taken.", "The structure is the supercell's average, in MoSi2's symmetry, and the atoms lie up to 0.08 Å from its sites. A learned potential took the relaxation's first steps, and DFT finished it.", "The formation energy is relative to antiferromagnetic bcc Cr, bcc Mo and diamond Si.", "The CrSi₂ on the hull lies 21 meV per atom below a measured form, which is in space group P6_422 (COD 1532201)."]}, "run_times": {"this_property": ["r²SCAN single point, 7 runs (9 atoms): from 5 s (100 k-points, spin-polarised) to 11 s (112 k-points) on 4 vCPUs, summing to 64 s.", "r²SCAN relaxation, 2 runs (9 atoms, 245 k-points, 5 steps): 10 to 14 s each on 4 vCPUs (AMD EPYC).", "r²SCAN relaxation (126 atoms, 2×2×2 k-mesh, 4 steps): 68 s on 16 vCPUs (AMD EPYC).", "r²SCAN single point with band energies, 7 runs (9 atoms): from 5 s (245 k-points, bands at 11 k-points) to 14 s (245 k-points, bands at 111 k-points) on 4 vCPUs (AMD EPYC), summing to 57 s.", "r²SCAN single point with band energies (126 atoms, 1 k-point, bands at 7 k-points): 42 s on 16 vCPUs (AMD EPYC).", "The learned potential PET-OMat, first guess at the structure, which DFT may not use (9 atoms): 7 s on 4 vCPUs (Intel Xeon).", "The learned potential PET-MAD, relaxations of the shaken end members, with the choice of their supercell (126 atoms): 31 s on 4 vCPUs (Intel Xeon).", "HSE06 single point with band energies, 4 runs (9 atoms, bands at 4 k-points): from 12 s (14 k-points) to 22 s (144 k-points) on 16 vCPUs (AMD EPYC), summing to 70 s.", "icet and the learned potential PET-MAD, search for a special quasirandom structure, and its relaxation to start DFT from (126 atoms): 36 s on 4 vCPUs (Intel Xeon).", "r²SCAN+SOC single point with band energies, 2 runs (9 atoms, 14 k-points, bands at 4 k-points): 13 to 14 s each on 4 vCPUs (AMD EPYC).", "HSE06 single point with unfolded bands (126 atoms, 1 k-point, bands at 3 k-points): 33 min on 16 vCPUs (AMD EPYC).", "Together these used 9.8 vCPU-hours.", "Its runs, timed or not, include those on its pure end members."]}}